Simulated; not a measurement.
{"formula": "Mg2Al3CrS8", "space_group": "R-3m", "property": "magnetocrystalline anisotropy and orbital moments", "method": {"name": "r²SCAN with spin–orbit coupling, in the projected form, by second variation", "program": "dft", "known_error": "On insulators with first-row d³ or high-spin d⁵ ions in our tests, it missed the measured anisotropy by up to 0.35 meV per magnetic atom. On eight of those in the DFT code, second variation missed by up to 0.13 meV, which was half of that crystal's measured value, and gave the wrong sign for one with a tiny anisotropy. r²SCAN has no unique form for spins that can tilt. On 60 random magnets with small cells, in the DFT code but with older PAW data and coarser k-meshes, the spin–orbit part in its multicollinear form, which we trust less, differed from the projected form's by a median of 21%, and had the other sign for 6. In the projected form, second variation came within 10% of self-consistent runs for 56 of the 58 of those that had both."}, "notes": ["These values belong to the calculated collinear order, which may well not be the real one, and another order would have others.", "The anisotropy is for 0 K, and includes the dipolar energy. We haven't tested the orbital moments against measurements.", "The remaining notes are on the crystal's structure and ground state.", "r²SCAN can choose the wrong magnetic order, or give one to a crystal that really has none."], "caution": "Some of these results are doubtful; see the notes after them.", "structure": {"cell": {"a": 7.184, "c": 17.699}, "sites": [["Mg", "6c", 0, 0, 0.3742], ["Al", "9d", 0.5, 0, 0.5], ["Cr", "3a", 0, 0, 0], ["S", "6c", 0, 0, 0.238], ["S", "18h", 0.1507, 0.8493, 0.0876]], "relaxed_in": "r²SCAN", "starting_structure": "a calculated one from the Materials Project"}, "values": {"anisotropy_constant_MJ_per_m3": -0.013, "anisotropy_energy_meV_per_magnetic_atom": -0.021, "easy_plane_at_right_angles_to": "c", "direction_is_clear_of_the_known_error": false, "orbital_moments_μB": {"spins along c": {"Cr": -0.016}, "spins along a": {"Cr": -0.016}}}, "ground_state": {"method": "r²SCAN", "program": "dft", "energy_above_hull_meV_per_atom": 12, "magnetic_order": "antiferromagnetic"}, "notes_on_the_results": {"notes": ["In the calculated order, spins are parallel out to 7.18 Å, and opposed in all of the Cr–Cr pairs at 7.21 Å and in all at 10.18 Å. The real crystal's pattern can be another.", "Spin–orbit coupling is added to the collinear state by second variation. In r²SCAN the spin moments within atomic spheres are Cr ±2.76 μB. Without spin–orbit coupling, and on a rough k-mesh, the gap is about 2.5 eV.", "The spins come out lying in the plane at right angles to c. Along c they cost 0.0207 meV per magnetic atom more, so K = −0.0126 MJ/m³. K is less than semilocal functionals usually miss by in an insulator, so which direction is easier isn't settled.", "In meV per magnetic atom, the energy along a less that along c is made of −0.0113 from spin–orbit coupling in second variation and −0.0094 from the dipolar fields between the atoms (without a sample's shape). Half the change in each element's spin–orbit energy is Mg +0.0001, Al +0.0003, Cr −0.0120, S +0.0002. That splits what two elements cause together equally between them, and would add up to the first part if second order were exact.", "Orbital moments are means over a site's atoms, projected on orthogonalised (Löwdin) atomic orbitals, in second variation, and positive where parallel to the atom's spin.", "The dipolar part is summed over the spin density of the run without spin–orbit coupling. It leaves out each atom's field on itself, taking an atom to be all the points that lie nearest to it. With touching spheres as the atoms, it would be −0.0117 meV per magnetic atom, in place of −0.0094.", "In its projected form, r²SCAN sees the spin density only along the direction that is being tested, so a tilt of the spins away from that direction has no exchange field.", "The finest k-mesh has 200 points, with a smearing of 0.05 eV. The directions are compared by their free energies at that smearing. The PAW data and the cutoff, of 528 eV, are the defaults of the DFT code.", "The remaining notes are on the crystal's structure and ground state.", "Without a U, the gap in r²SCAN of a compound with moments on an open d shell can be several times too narrow."]}, "run_times": {"this_property": ["r²SCAN single point (28 atoms, 25 k-points, spin-polarised): 7 s on 8 vCPUs (Intel Xeon).", "NumPy and SciPy, dipolar sum over the spin density: 11 s on 8 vCPUs (Intel Xeon).", "r²SCAN single point with force-theorem magnetic anisotropy, continued from the converged state, 2 runs (28 atoms, 25 k-points, spin-polarised): 24 s and 65 s (200-point k-mesh for the non-self-consistent bands) on 8 vCPUs (Intel Xeon).", "Together these used 14 vCPU-minutes."]}}